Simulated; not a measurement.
{"formula": "CdCN2", "space_group": "R-3m", "property": "point defect", "of": {"defect": "N vacancy"}, "method": {"name": "r²SCAN supercell at one k-point, searched from several starting structures in PBEsol, corrected for its size, and set against HSE06's band edges", "program": "VASP 6.6.1, with our DFT code for the band edges and the permittivity, and pydefect 0.10.1 for the correction", "known_error": "Seven anion vacancies' levels were 0.6 eV from measured ones on average; formation energies were 0.5 eV off for Schottky and Frenkel pairs, nearly all in halides, and a like calculation of neutral oxygen vacancies was 0.8 eV off."}, "notes": ["Charges from +3 to +1 were calculated, in a supercell of 64 atoms whose images lie 9.5 Å apart. There, at one mean-value k-point, away from Γ, VASP relaxed four defect structures with PBEsol, and then, with r²SCAN, the best at each charge that the defect held. A relaxation stops, often at its first step in the second functional, once it is predicted to gain under 4 meV more in the first or 8 meV in the second, and that gain is counted. One that runs out of steps may have up to 50 meV left. The size correction (after Kumagai and Oba) uses a static permittivity of 8.1 to 16.9 by axis.", "The remaining notes are on the crystal's structure and ground state.", "The gap in r²SCAN is typically 20 to 30% too narrow, by our tests."], "caution": "Some of these results are doubtful; see the notes after them.", "values": {"host_band_gap_eV": 3.63, "stable_charges": null, "transition_levels": [{"charges": "+1/0", "above_valence_band_eV": null, "below_conduction_band_eV": null}], "formation_energy_with_fermi_level_at_valence_band_top_eV": {"+1": -0.31, "0": null}, "formation_energy_with_fermi_level_in_mid_gap_eV": 1.51, "growth_for_these_energies": {"chemical_potentials_from_elements_at_0_K_eV": {"N": -0.04}, "in_equilibrium_with": ["elemental C", "elemental Cd"]}, "unpaired_electrons": {"+1": 0, "0": 1}}, "structure": {"cell": {"a": 3.547, "c": 14.549}, "sites": [["Cd", "3a", 0, 0, 0], ["C", "3b", 0, 0, 0.5], ["N", "6c", 0, 0, 0.4156]], "relaxed_in": "r²SCAN", "starting_structure": "a measured one from the Crystallography Open Database"}, "ground_state": {"method": "r²SCAN", "program": "our DFT code", "energy_above_hull_meV_per_atom": 0, "magnetic_order": "none"}, "notes_on_the_results": {"notes": ["Aligned by the mean electrostatic potential, HSE06's valence-band top lies 0.48 eV below r²SCAN's, and its conduction-band bottom 0.36 eV above r²SCAN's, whose gap is 2.79 eV with the supercell's settings. Unless it is said below, a deep level stays put while those edges move, so its depth changes by that edge's shift.", "It isn't known whether the defect can turn negative.", "At a charge of +1, its nearest C (at first 1.23 Å away) moves about 0.55 Å inwards. At a charge of 0 the defect has the localised electron. 21% of its orbital is on one Cd, with 17% on another Cd, 8% on one N and 6% on one C nearby. The first Cd's 5 bonds to N, of 2.34 to 2.38 Å, lengthen by between 0.05 and 0.13 Å. Farther out, one C at 2.81 Å moves most, by 0.62 Å.", "By these energies the crystal can't form from N₂ at 1000 K and 1 bar (−1.03 eV for N), so the growth that needs the least of that gas is taken, whether or not it is the best.", "The following capture's numbers are only for information, and aren't settled, since the energy of one of its two charges isn't. At a charge of 0 the defect can capture a hole from the valence-band top, which frees 2.74 eV. The atoms then move, by 4.8 amu^½ Å in mass-weighted distance, and give 1.23 eV to phonons, so the emission peaks at 1.52 eV. Of that relaxation, 0.30 eV is the correction for the cell's size, mostly for the ions' polarisation beyond it. The motion and its forces are only those within the cell. By the forces that set off that motion, the phonons' mean energy is 60 meV, and so the Huang–Rhys factor is 20. That makes the band 0.64 eV wide at half its height in the cold, and 0.71 eV at 300 K. The two states' parabolas cross 0.47 eV up, which is the classical barrier to capture without light. Any error in HSE06's gap passes into these energies.", "No run was made at a negative charge, since the search stops where PBEsol shows no level of the defect's own for more electrons, so such a state isn't ruled out.", "At a charge of 0 the electron is loosely trapped. In our tests such ones came out up to 1.1 eV deeper than in HSE06, so that charge's energy and levels aren't settled. A separate search, for the crystal's doping limits, found this defect lower, with a formation energy at the valence-band top of 4.75 eV at a charge of −1, 8.56 eV at −2, 12.19 eV at −3 and 16.34 eV at −4. So which charges are stable isn't settled, nor is any level or energy that this undercuts. With the Fermi level at the conduction-band bottom, Cd on N's site and a distant vacancy of Cd together cost 1.4 eV less, so there this vacancy may turn into such a pair.", "These numbers aren't settled, and are only for information. The charges that came out stable are +1 and 0. With the Fermi level at the valence-band top, the formation energy came out at 2.44 eV at a charge of 0. A localised carrier's energy is from an orbital of the distorted cell without it, and moves with its band edge from r²SCAN to HSE06. Counted from the valence-band top, the runs put the level (+1/0) at 2.74 eV.", "With the Fermi level less than 0.31 eV above the valence-band top its energy is below zero, so it would form until it had pushed the Fermi level back.", "HSE06 often makes so wide a gap too narrow, by a few tenths of an eV or, in the widest, by over 2 eV, so levels may lie further from one edge or both than is given, and one just inside the true gap may be missed. The edges' error also passes into the formation energies of charged states, and of those with a shallow or localised carrier."]}, "run_times": {"this_property": ["Our DFT code, r²SCAN single point (4 atoms, 196 k-points): 4 s on 4 vCPUs (AMD EPYC).", "Our DFT code, HSE06 single point with band energies (4 atoms, 196 k-points, bands at 2 k-points): 13 s on 16 vCPUs (AMD EPYC).", "Our DFT code, r²SCAN single point with band energies (4 atoms, 320 k-points, bands at 4 k-points): 4 s on 4 vCPUs (AMD EPYC).", "Our DFT code, r²SCAN DFPT Γ-point phonons, permittivity and Born charges with their ground state (4 atoms, 320 k-points, further k-points of its own for the field's response): 14 s on 4 vCPUs (AMD EPYC).", "pydefect, finite-size charge corrections, 12 runs: 2 to 4 s each on 4 vCPUs, summing to 29 s.", "Its runs, timed or not, include those on the perfect crystal, and any on an element, but not those behind its hull of competing phases."]}}